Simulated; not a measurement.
{"formula": "Zn2GeSiP4", "space_group": "I-4", "property": "point defect", "of": {"defect": "interstitial H"}, "method": {"name": "HSE06 supercell at one k-point, with the atoms held where r²SCAN left them after a search in PBEsol, and corrected for its size", "program": "VASP 6.6.1, with our DFT code for the band gap and the permittivities, and pydefect 0.10.1 for the correction", "known_error": "Hydrogen's levels were 0.09 eV from measured ones on average in eight semiconductors."}, "notes": ["Charges from +1 to −1 were calculated, in a supercell of 48 atoms whose images lie 10.1 Å apart. There, at one mean-value k-point, away from Γ, VASP relaxed ten defect structures with PBEsol, and then, with r²SCAN, the best at each charge that the defect held. A relaxation stops, often at its first step in the second functional, once it is predicted to gain under 4 meV more in the first or 8 meV in the second, and that gain is counted. One that runs out of steps may have up to 50 meV left. The size correction (after Kumagai and Oba) uses a static permittivity of 11.7 to 11.9 by axis.", "Only its likeliest places were calculated, so a lower one may have been missed. Only the nearest neighbours are listed, so longer bonds may be left out.", "The remaining notes are on the crystal's structure and ground state.", "The gap in r²SCAN is typically 20 to 30% too narrow, by our tests."], "structure": {"cell": {"a": 5.413, "c": 10.595}, "sites": [["Zn", "2a", 0, 0, 0], ["Zn", "2c", 0, 0.5, 0.25], ["Ge", "2b", 0, 0, 0.5], ["Si", "2d", 0, 0.5, 0.75], ["P", "8g", 0.2395, 0.2563, 0.6277]], "relaxed_in": "r²SCAN", "starting_structure": "a calculated one from the Open Quantum Materials Database"}, "values": {"host_band_gap_eV": 1.89, "stable_charges": [1, -1], "transition_levels": [{"charges": "+1/-1", "above_valence_band_eV": 1.29, "below_conduction_band_eV": 0.6}]}, "ground_state": {"method": "r²SCAN", "program": "our DFT code", "energy_above_hull_meV_per_atom": 0, "magnetic_order": "none"}, "notes_on_the_results": {"notes": ["VASP then ran HSE06 on two of the defect's structures and on the perfect cell, with the atoms held. Those are the states that were stable in r²SCAN or might become so, and the hybrid hasn't tested any other charge. The valence-band top is the perfect cell's highest level, moved by r²SCAN's step from its k-point to the true top, and the gap of 1.9 eV is HSE06's by our DFT code.", "As the Fermi level rises through the gap, the defect's charge goes from +1 to −1. (+1/−1) lies 1.29 eV above the valence-band top and 0.60 eV below the conduction-band bottom. It takes more than one electron at once (negative U), and there the charge 0 lies 0.55 eV higher by a hydrogen-like estimate.", "Counting from the valence-band top, the study from r²SCAN's energies, in the same gap, has (+1/−1) at 1.25 eV.", "At a charge of +1, it has 1 P at 1.39 Å. At a charge of −1, it has 1 Si at 1.54 Å."]}, "run_times": {"this_property": ["Our DFT code, r²SCAN single point (8 atoms, 75 k-points): 7 s on 4 vCPUs (AMD EPYC).", "Our DFT code, HSE06 single point with band energies, 2 runs (8 atoms, 5×5×5 k-mesh): 62 s (bands at 1 k-point) and 91 s (bands at 3 k-points) on 16 vCPUs (AMD EPYC).", "Our DFT code, r²SCAN single point with band energies (8 atoms, 128 k-points, bands at 4 k-points): 10 s on 4 vCPUs (AMD EPYC).", "Our DFT code, r²SCAN DFPT Γ-point phonons, permittivity and Born charges with their ground state (8 atoms, 5×5×5 k-mesh, further k-points of its own for the field's response): 27 s on 16 vCPUs (AMD EPYC).", "pydefect, finite-size charge corrections, 12 runs: 2 to 3 s each on 4 vCPUs (Intel Xeon), summing to 25 s.", "Its runs, timed or not, include those on the perfect crystal, and the semilocal search for the defect's structures."]}}